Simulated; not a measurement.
{"material": "amorphous SiO₂/largely crystalline HfO₂ with an oxide layer of 50% Al and 50% Sn", "family": "dipole layers between amorphous silica and largely crystalline hafnia", "design": {"dopant": "Al", "codopant": "Sn", "share": 50}, "added_cations_1e14_per_cm2": {"Al": 3.63, "Sn": 3.63}, "method": "Learned potentials made this structure. NEP89 quenched the two films, and PET-MAD relaxed them, and then, with every mass set to 25 u, melted the middle of the stack at 5000 K, held it at 3200 K for 4.5 ps, cooled it to 1400 K in 9 ps and then to 100 K, and relaxed it. r²SCAN at 500 eV (PAW, Γ point, dipole correction) then relaxed it for up to 12 steps, towards 0.12 eV/Å. Atoms tagged 0 stayed where the potentials put them, and those tagged 2 moved as one body. The undoped stacks' and crystalline oxides' values were calculated beforehand in the DFT code, with the same PAW files. A threshold shift is the vacuum step of a blank, which is the same stack with a layer of HfO₂, less this stack's.", "check_against_measurements": "This method missed its check: for six elements, differences between mean shifts were 0.32 V off, where 0.25 was allowed and predicting no change gives 0.44. That supports a large change's direction, and not its size. The other quantities are unchecked. Measured with Al alone, in other stacks: +40 mV for each 10¹⁴/cm² (Suarez-Segovia et al., IEEE Electron Device Letters), and +0.12 V for 0.56 nm of its oxide (Zheng et al., IEEE Transactions on Electron Devices, 2022). No measured shift was compared for Sn.", "limits": "There is no silicon channel, gate metal or fixed charge, and the layer was put at the interface by hand. The potentials have no explicit long-range electrostatics. PET-MAD's energies favour large dipoles more than r²SCAN's do, so it probably exaggerates differences between layers. The slab's free faces can set its gap. The melt's height is fixed by an assumed volume for each oxide, which the added thickness mostly repeats.", "note": "This is one small glass. Its step scatters from glass to glass by 0.6 to 1.2 V, depending on the layer, so only the mean of many is a prediction. A state's shares are as the DFT code divides it among the atoms, and another division would give other shares.", "zero_of_the_shifts": "The blank only adds HfO₂ to HfO₂, which should shift nothing, yet its vacuum step lies 0.26 ± 0.05 V from that of the stack with no layer, for an unknown cause. So the zero of these shifts is unsure by about that much, and those from the blank were mostly more negative than the measured ones.", "threshold_shift_of_all_cells_V": {"mean": 0.034, "standard_error": 0.079, "cells": 118, "mean_from_the_stack_with_no_layer": 0.298}, "r2SCAN": {"vacuum_step_hafnia_less_silica_eV": -1.611, "slab_gap_eV": 2.99, "highest_filled_state_shares": {"O": 0.92, "Si": 0.08, "Hf": 0.0, "Sn": 0.0, "Al": 0.0}, "lowest_empty_state_shares": {"O": 0.53, "Si": 0.02, "Hf": 0.04, "Sn": 0.39, "Al": 0.03}, "threshold_shift_V": 0.612, "largest_force_left_eV_per_angstrom": 0.099, "dopants": {"Al": {"effective_coordination_number": 4.38, "oxygen_bond_angstrom": 1.81, "share_of_its_oxygens_on_Si": 0.25, "share_of_its_oxygens_on_Hf": 0.69}, "Sn": {"effective_coordination_number": 5.12, "oxygen_bond_angstrom": 2.031, "share_of_its_oxygens_on_Si": 0.29, "share_of_its_oxygens_on_Hf": 0.67}}, "Si_O_Si_bridges": 42, "oxygens_on_one_Si": 11, "O_O_bonds": 0}, "structure_from_the_learned_potentials": {"cell_angstrom": [10.5, 10.5, 29.0], "elements": "O O Si Si Si Si O Si O O O Si O O O O O O O O Si Si Si Si O O O O O O O Si O O O O O O Si O Si O O O Si Si Si Si O O Si Si Si O O O Si O O O O O O Si Si Si O O O O O O Hf O O O Hf O Hf O O Hf Hf O Hf O O O O Hf O Hf Hf O O O O O O O O O O O O O O O O Hf O O Hf Hf O Hf O O O O Hf Hf Hf O Hf Hf Hf Hf O O O O O O Hf O O O O Hf Hf O O Hf Sn O O Al O Sn O Sn O Al O O O Sn O O O O O O Al Al", "tags": "0100001111100111010100100100001000100110110110111110111110110001001100001121112222212221222111221122212121111112122221121212122112112221121121211111111111111111111111", "positions_angstrom": [[1.488, 1.186, 6.976], [3.517, 1.203, 10.218], [5.208, 3.607, 6.32], [2.001, 6.512, 8.541], [0.108, 1.765, 7.67], [2.524, 10.424, 6.75], [9.174, 4.215, 9.237], [7.068, 1.671, 12.058], [10.113, 3.326, 11.607], [3.003, 1.115, 12.98], [5.711, 1.25, 15.909], [10.142, 4.735, 7.97], [2.964, 9.984, 8.269], [10.098, 10.023, 13.322], [4.816, 9.416, 9.982], [8.028, 2.176, 10.788], [0.076, 7.246, 5.176], [8.877, 4.913, 16.387], [6.92, 10.474, 6.188], [5.34, 8.329, 12.254], [5.449, 0.636, 6.522], [6.545, 5.991, 6.461], [0.971, 4.145, 11.952], [3.738, 6.014, 6.185], [5.057, 3.62, 7.936], [6.064, 2.911, 12.439], [7.717, 6.801, 5.706], [5.443, 2.107, 5.843], [2.614, 6.814, 5.352], [1.752, 9.341, 5.818], [1.988, 7.213, 9.961], [5.653, 4.68, 8.999], [9.348, 0.839, 7.161], [1.266, 7.563, 7.544], [7.278, 8.48, 10.628], [9.539, 5.99, 7.15], [3.376, 6.123, 7.77], [1.826, 9.849, 15.408], [5.642, 7.214, 13.386], [9.103, 8.836, 6.291], [5.95, 9.29, 11.124], [10.374, 1.902, 9.294], [10.342, 3.314, 7.19], [7.818, 1.194, 13.417], [5.839, 4.17, 13.456], [9.23, 7.217, 6.105], [2.489, 1.483, 11.49], [0.125, 9.869, 11.793], [5.382, 4.701, 10.474], [9.705, 7.551, 9.846], [9.393, 2.884, 10.224], [4.172, 0.146, 9.147], [0.554, 7.142, 10.768], [5.55, 5.657, 12.891], [7.258, 4.289, 14.282], [0.697, 8.333, 11.841], [7.732, 3.982, 15.779], [7.96, 9.428, 8.385], [1.192, 0.484, 11.335], [9.437, 9.964, 10.674], [6.523, 4.466, 5.894], [3.907, 4.44, 5.757], [3.986, 0.092, 6.002], [8.618, 8.842, 9.819], [1.427, 7.761, 5.928], [8.323, 10.082, 6.959], [2.12, 3.098, 11.396], [0.597, 5.641, 11.362], [5.176, 6.732, 5.994], [1.083, 5.178, 8.581], [6.45, 5.825, 8.112], [5.37, 0.556, 8.142], [7.541, 1.953, 19.724], [0.885, 1.932, 14.789], [7.635, 4.383, 22.002], [0.936, 0.798, 17.876], [6.073, 10.111, 17.992], [5.619, 3.07, 19.962], [7.636, 8.164, 23.38], [0.64, 6.917, 21.799], [4.135, 4.388, 22.011], [5.886, 5.499, 22.285], [4.133, 8.167, 23.386], [8.474, 2.518, 15.847], [5.886, 0.255, 22.293], [0.635, 4.388, 22.011], [9.385, 1.618, 23.773], [4.163, 5.768, 18.258], [2.384, 1.623, 23.78], [4.135, 2.919, 23.404], [5.885, 1.62, 23.771], [2.273, 9.686, 18.27], [7.501, 7.58, 19.799], [2.276, 3.025, 19.532], [2.385, 9.315, 23.817], [2.385, 4.067, 23.824], [7.714, 3.904, 18.994], [9.492, 8.211, 19.937], [9.382, 4.063, 23.822], [0.638, 9.642, 22.001], [4.128, 1.67, 21.818], [5.914, 0.585, 20.092], [2.384, 6.872, 23.764], [3.585, 8.248, 17.576], [7.634, 1.665, 21.816], [8.376, 6.724, 18.201], [6.329, 3.873, 16.647], [5.966, 5.961, 20.076], [6.164, 6.816, 16.636], [5.808, 4.465, 18.579], [9.625, 5.584, 20.234], [4.123, 6.918, 21.8], [0.668, 7.121, 19.746], [0.637, 8.165, 23.385], [5.887, 9.311, 23.812], [2.385, 0.261, 22.298], [7.635, 9.638, 21.994], [6.764, 9.468, 16.069], [7.283, 1.164, 17.972], [4.134, 9.642, 22.001], [4.236, 6.865, 16.291], [0.635, 2.918, 23.405], [4.036, 1.803, 19.582], [9.386, 6.868, 23.753], [0.628, 1.726, 19.689], [9.385, 5.499, 22.285], [2.385, 5.505, 22.289], [4.076, 7.225, 19.686], [7.812, 9.144, 18.444], [5.888, 4.065, 23.823], [6.286, 0.334, 11.536], [2.316, 0.479, 20.093], [5.883, 6.871, 23.751], [0.637, 1.67, 21.818], [7.635, 2.916, 23.401], [2.422, 5.768, 20.115], [9.322, 0.908, 20.177], [9.384, 9.308, 23.81], [0.704, 5.758, 18.181], [10.41, 2.039, 16.54], [9.387, 0.255, 22.294], [4.066, 0.334, 18.174], [7.634, 6.911, 21.797], [2.392, 4.584, 18.182], [10.438, 9.358, 15.12], [1.268, 3.57, 16.749], [2.378, 8.371, 19.852], [4.854, 2.74, 16.076], [3.252, 2.028, 15.594], [9.343, 4.903, 18.346], [4.424, 7.43, 14.457], [7.493, 0.758, 15.312], [4.217, 3.189, 17.828], [7.339, 7.802, 15.724], [1.352, 4.509, 13.486], [10.032, 2.946, 18.475], [4.651, 3.802, 14.547], [2.302, 3.733, 14.986], [9.166, 8.074, 16.044], [9.373, 0.249, 16.024], [7.089, 7.496, 14.05], [0.57, 8.541, 17.946], [5.641, 8.48, 19.438], [2.971, 5.272, 16.144], [9.3, 8.35, 17.914], [2.334, 0.886, 14.578]]}, "structure_after_r2SCAN": {"cell_angstrom": [10.5, 10.5, 29.0], "elements": "O O Si Si Si Si O Si O O O Si O O O O O O O O Si Si Si Si O O O O O O O Si O O O O O O Si O Si O O O Si Si Si Si O O Si Si Si O O O Si O O O O O O Si Si Si O O O O O O Hf O O O Hf O Hf O O Hf Hf O Hf O O O O Hf O Hf Hf O O O O O O O O O O O O O O O O Hf O O Hf Hf O Hf O O O O Hf Hf Hf O Hf Hf Hf Hf O O O O O O Hf O O O O Hf Hf O O Hf Sn O O Al O Sn O Sn O Al O O O Sn O O O O O O Al Al", "tags": "0100001111100111010100100100001000100110110110111110111110110001001100001121112222212221222111221122212121111112122221121212122112112221121121211111111111111111111111", "positions_angstrom": [[1.488, 1.186, 6.976], [3.558, 1.274, 10.145], [5.208, 3.607, 6.32], [2.001, 6.512, 8.541], [0.108, 1.765, 7.67], [2.524, 10.424, 6.75], [9.189, 4.256, 9.235], [7.096, 1.802, 11.934], [10.153, 3.363, 11.598], [3.138, 1.321, 12.872], [5.902, 1.568, 15.79], [10.142, 4.735, 7.97], [2.964, 9.984, 8.269], [10.401, 10.161, 13.401], [4.819, 9.417, 9.96], [8.048, 2.278, 10.683], [0.076, 7.246, 5.176], [9.011, 5.302, 16.118], [6.92, 10.474, 6.188], [5.425, 8.642, 12.289], [5.449, 0.636, 6.522], [6.545, 5.991, 6.461], [1.006, 4.236, 11.847], [3.738, 6.014, 6.185], [5.057, 3.62, 7.936], [6.154, 3.059, 12.386], [7.717, 6.801, 5.706], [5.443, 2.107, 5.843], [2.614, 6.814, 5.352], [1.752, 9.341, 5.818], [2.006, 7.239, 9.948], [5.653, 4.68, 8.999], [9.348, 0.839, 7.161], [1.266, 7.563, 7.544], [7.319, 8.604, 10.648], [9.539, 5.99, 7.15], [3.376, 6.123, 7.77], [2.14, 10.298, 15.491], [5.763, 7.422, 13.271], [9.103, 8.836, 6.291], [5.998, 9.456, 11.058], [10.404, 1.926, 9.293], [10.342, 3.314, 7.19], [7.897, 1.243, 13.23], [5.968, 4.444, 13.224], [9.23, 7.217, 6.105], [2.541, 1.589, 11.397], [0.227, 9.945, 11.825], [5.363, 4.663, 10.468], [9.733, 7.652, 9.823], [9.444, 2.936, 10.2], [4.172, 0.146, 9.147], [0.564, 7.222, 10.743], [5.677, 5.921, 12.639], [7.401, 4.617, 14.008], [0.736, 8.389, 11.833], [7.893, 4.339, 15.5], [7.96, 9.428, 8.385], [1.293, 0.53, 11.287], [9.483, 10.032, 10.749], [6.523, 4.466, 5.894], [3.907, 4.44, 5.757], [3.986, 0.092, 6.002], [8.664, 8.936, 9.838], [1.427, 7.761, 5.928], [8.323, 10.082, 6.959], [2.13, 3.188, 11.246], [0.527, 5.7, 11.267], [5.176, 6.732, 5.994], [1.083, 5.178, 8.581], [6.45, 5.825, 8.112], [5.37, 0.556, 8.142], [7.678, 2.543, 19.462], [1.061, 2.244, 14.64], [7.779, 5.034, 21.745], [1.075, 1.35, 17.654], [6.198, 10.671, 17.736], [5.758, 3.694, 19.677], [7.78, 8.815, 23.124], [0.784, 7.568, 21.542], [4.279, 5.04, 21.754], [6.03, 6.15, 22.028], [4.277, 8.818, 23.13], [8.63, 2.876, 15.507], [6.03, 0.906, 22.037], [0.779, 5.039, 21.754], [9.529, 2.269, 23.517], [4.227, 6.278, 18.079], [2.528, 2.274, 23.524], [4.279, 3.57, 23.148], [6.029, 2.271, 23.514], [2.459, 10.292, 17.889], [7.587, 8.14, 19.544], [2.429, 3.602, 19.304], [2.529, 9.966, 23.561], [2.529, 4.718, 23.567], [7.853, 4.484, 18.741], [9.692, 8.785, 19.552], [9.526, 4.714, 23.566], [0.782, 10.293, 21.744], [4.272, 2.321, 21.561], [6.047, 1.203, 19.84], [2.528, 7.524, 23.508], [3.816, 8.8, 17.35], [7.778, 2.316, 21.559], [8.444, 7.243, 17.948], [6.522, 4.214, 16.4], [6.102, 6.56, 19.804], [6.255, 7.06, 16.55], [5.963, 5.062, 18.244], [9.765, 6.175, 19.972], [4.267, 7.569, 21.544], [0.82, 7.66, 19.49], [0.781, 8.816, 23.129], [6.031, 9.962, 23.556], [2.529, 0.912, 22.042], [7.779, 10.289, 21.738], [6.862, 9.765, 15.892], [7.487, 1.679, 17.745], [4.277, 10.293, 21.744], [4.35, 7.304, 16.141], [0.779, 3.569, 23.149], [4.194, 2.399, 19.345], [9.53, 7.519, 23.496], [0.781, 2.293, 19.445], [9.529, 6.15, 22.028], [2.529, 6.156, 22.033], [4.183, 7.822, 19.423], [7.908, 9.688, 18.233], [6.032, 4.716, 23.567], [6.267, 0.532, 11.348], [2.475, 1.08, 19.853], [6.027, 7.522, 23.495], [0.781, 2.321, 21.562], [7.779, 3.567, 23.145], [2.53, 6.371, 19.893], [9.467, 1.502, 19.942], [9.528, 9.959, 23.554], [0.83, 6.314, 17.899], [10.539, 2.523, 16.299], [9.531, 0.906, 22.037], [4.208, 0.914, 17.934], [7.777, 7.562, 21.54], [2.486, 5.097, 17.932], [10.74, 9.666, 15.276], [1.447, 4.026, 16.494], [2.45, 8.961, 19.47], [5.056, 3.092, 15.914], [3.449, 2.408, 15.447], [9.468, 5.462, 18.076], [4.496, 7.598, 14.275], [7.697, 1.027, 15.159], [4.38, 3.722, 17.563], [7.471, 8.07, 15.633], [1.516, 4.714, 13.311], [10.199, 3.527, 18.235], [4.792, 4.152, 14.367], [2.574, 4.124, 14.803], [9.233, 8.46, 15.874], [9.558, 0.63, 15.95], [7.178, 7.645, 13.994], [0.673, 9.131, 17.394], [5.749, 9.072, 19.241], [3.097, 5.736, 15.928], [9.395, 8.897, 17.686], [2.526, 1.242, 14.488]]}, "run_times": ["melt and quench of 2 cells with the learned potential PET-MAD, 64 runs (166 atoms): 2,218 to 4,771 s each on 4 vCPUs (AMD EPYC, Intel Xeon).", "r²SCAN relaxation, 128 runs (166 atoms): 93 to 1,556 s each on 16 vCPUs (AMD EPYC, Intel Xeon).", "HSE06 single point, 4 runs (166 atoms): 420 to 564 s each on 16 vCPUs (AMD EPYC)."]}